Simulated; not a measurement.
{"material": "Pnnm NiSb₂(101) on I-42m V₃S(110)", "family": "joints between two conductors", "design": {"substrate": "V3S", "film": "NiSb2", "fit": 1}, "method": "One abrupt interface between two stoichiometric slabs in vacuum, at 0 K, with the film strained to the substrate. Each crystal was relaxed beforehand in r²SCAN+rVV10 in VASP. The learned potential PET-MAD ranked its faces and endings, and with D3 chose the arrangement, and but for a ferromagnet set the film's thinning and inner displacements and each slab's far face, which DFT holds as they are. r²SCAN+rVV10 in our DFT code (PAW, 480 eV, dipole correction) relaxed up to 6 Å on each side of the interface, and the same atoms of each slab alone, for up to three pairs of endings. The values are those of the pair with the highest work of separation less what its two cuts cost in the potential.", "check_against_measurements": {"summary": "The works were compared with published values for 30 pairs. The 6 pairs of solid elements, whose values rest on estimated surface energies, were 0.27 J/m² off (root mean square), but the 24 of a metal on a carbide, nitride or boride, mostly measured as liquid drops and then raised by 28% (the median by which the solid metals' calculated surface energies exceed their liquids' measured surface tensions), were 1.3 J/m² too high on average, and their differences hardly beat predicting none (1.15 against 1.26 J/m²). The work functions of 41 faces, nearly all of elements, were 0.31 eV off, and 0.11 eV too low on average. Works between other compounds, and the distance, are unchecked. About a fifth of the library was added after this comparison: most of its magnets, ordered alloys and semimetals, every crystal of over 24 atoms, and those with Pr, Nd or a noble gas.", "properties": {"work of separation": {"bar": "missed, with an error in a change of 1.18 J/m², against a bar of 0.45 and 1.44 for predicting no change", "least_change_taken_as_resolved": "1.45 J/m²"}, "contact potential": {"bar": "missed, with an error in a change of 0.41 eV, against a bar of 0.30 and 0.82 for predicting no change", "least_change_taken_as_resolved": "0.45 eV"}}}, "warnings": ["Nothing tests whether the two crystals would react, or whether this interface could be grown. Other faces, endings or oxygen contents can give very different values."], "substrate": {"formula": "V3S", "space_group": "I-42m", "lattice_lengths_A": [9.382, 9.382, 4.521], "face": "(110)", "cells_in_the_ending": 1, "outer_planes_before_relaxing": "V₃, S₂ at 0.7 Å, V at 1.4 Å, V₄ at 2.7 Å", "bare_work_function_eV": 3.57}, "film": {"formula": "NiSb2", "space_group": "Pnnm", "lattice_lengths_A": [5.172, 6.294, 3.848], "face": "(101)", "cells_in_the_ending": 1, "outer_planes_before_relaxing": "Sb₂, Ni₂ at 0.7 Å, Sb₂ at 1.4 Å", "bare_work_function_eV": 4.71}, "fit": "3 cells of NiSb₂(101) on 4 of V₃S(110), with [1-1-1] along [001], in 120.0 Å² and 200 atoms; the film is strained by +0.9% and −2.3% in the plane and +0.7% along its normal", "values": {"work_of_separation_J_per_m2": 2.01, "shortest_distance_across_A": 2.63, "contact_potential_eV": 1.14}, "standard_errors": {}, "definitions": {"work_of_separation_J_per_m2": "The energy to part the interface into two relaxed slabs, with the film still strained.", "shortest_distance_across_A": "The shortest distance between an atom of the substrate and one of the film.", "contact_potential_eV": "The film's work function less the substrate's, on the bare faces that join."}, "search": ["the learned potential PET-MAD, with D3's dispersion, relaxed 32 placings, and has a work of separation of 2.33 J/m² for this one", "V₃S ends, before relaxing and in one cell of its face, in V₃, S₂ at 0.7 Å, V at 1.4 Å, V₄ at 2.7 Å", "NiSb₂ ends, before relaxing and in one cell of its face, in Sb₂, Ni₂ at 0.7 Å, Sb₂ at 1.4 Å"], "other_endings": [], "bonding": "shortest distance across 2.63 Å (Sb–V, the film's atom first); contacts within 1.17 times their covalent radii and 0.7 Å of both atoms' shortest: Sb–V 19.2 per nm² at 2.63–3.32 Å, Ni–V 8.3 per nm² at 2.71–3.19 Å, Sb–S 0.8 per nm² at 2.85 Å", "structure": {"cell_A": [[9.042, 0.0, 0.0], [4.521, 13.269, 0.0], [0.0, 0.0, 38.4]], "symbols": "V V V S S V V V V V V S S V V V V V V S S V V V V V V S S V V V V V V S S V V V V V V S S V V V V V V S S V V V V V V S S V V V V V V S S V V V V V V S S V V V V V V S S V V V V V V S S V V V V V V S S V V V V V V S S V V V V V V S S V V V V V V S S V V V Sb Sb Ni Ni Sb Sb Sb Sb Ni Ni Sb Sb Sb Sb Ni Ni Sb Sb Sb Sb Ni Ni Sb Sb Sb Sb Ni Ni Sb Sb Sb Sb Ni Ni Sb Sb Sb Sb Ni Ni Sb Sb Sb Sb Ni Ni Sb Sb Sb Sb Ni Ni Sb Sb Sb Sb Ni Ni Sb Sb Sb Sb Ni Ni Sb Sb Sb Sb Ni Ni Sb Sb", "substrate_atoms": 128, "positions_from_the_learned_potential_A": [[5.49, 6.63, 7.31], [2.3, 2.43, 7.61], [4.56, 4.2, 7.62], [4.58, 1.86, 7.44], [2.32, 4.76, 7.44], [3.44, 6.63, 8.41], [3.38, 1.24, 9.65], [5.64, 5.39, 9.65], [1.06, 2.59, 9.66], [3.31, 4.04, 9.67], [5.75, 13.27, 10.88], [2.28, 4.74, 11.6], [4.54, 1.9, 11.6], [4.52, 4.26, 12.01], [2.26, 2.37, 12.01], [3.43, 0.0, 12.29], [3.43, 6.63, 13.61], [4.53, 2.35, 13.92], [2.25, 4.26, 13.91], [2.28, 1.92, 14.37], [4.52, 4.72, 14.31], [5.68, 6.62, 15.04], [1.12, 1.2, 16.25], [3.29, 5.41, 16.2], [3.43, 2.66, 16.28], [5.66, 3.98, 16.17], [7.99, 13.23, 17.55], [4.4, 4.53, 18.01], [2.31, 1.93, 18.17], [2.19, 4.24, 18.61], [4.61, 2.31, 18.71], [5.69, 13.2, 18.67], [7.75, 13.26, 7.31], [4.56, 9.06, 7.61], [6.82, 10.84, 7.62], [6.84, 8.5, 7.44], [4.59, 11.4, 7.44], [5.7, 13.26, 8.41], [5.64, 7.87, 9.65], [7.9, 12.02, 9.65], [3.32, 9.22, 9.66], [5.58, 10.67, 9.67], [3.49, 6.63, 10.88], [4.54, 11.37, 11.6], [6.8, 8.53, 11.6], [6.78, 10.9, 12.01], [4.52, 9.01, 12.01], [5.69, 6.63, 12.29], [5.69, 13.27, 13.61], [6.77, 8.99, 13.9], [4.54, 10.9, 13.92], [4.51, 8.56, 14.34], [6.82, 11.38, 14.3], [3.49, 0.01, 15.06], [3.29, 7.8, 16.2], [5.65, 12.01, 16.24], [5.67, 9.24, 16.2], [7.92, 10.61, 16.18], [5.63, 6.56, 17.55], [6.85, 11.24, 18.16], [4.48, 8.54, 18.0], [4.62, 10.81, 18.64], [6.74, 8.94, 18.52], [3.24, 6.61, 18.8], [10.01, 6.63, 7.31], [6.82, 2.43, 7.61], [9.08, 4.2, 7.62], [9.1, 1.86, 7.44], [6.85, 4.76, 7.44], [7.96, 6.63, 8.41], [7.9, 1.24, 9.65], [10.16, 5.39, 9.65], [5.58, 2.59, 9.66], [7.84, 4.04, 9.67], [10.27, 13.27, 10.88], [6.8, 4.74, 11.6], [9.06, 1.9, 11.6], [9.04, 4.26, 12.01], [6.78, 2.37, 12.01], [7.95, 0.0, 12.29], [7.95, 6.63, 13.61], [9.04, 2.35, 13.92], [6.78, 4.26, 13.9], [6.79, 1.91, 14.38], [9.03, 4.71, 14.33], [10.19, 6.62, 15.02], [5.65, 1.2, 16.31], [7.8, 5.42, 16.21], [7.9, 2.61, 16.29], [10.15, 3.96, 16.2], [12.57, 13.23, 17.5], [9.0, 4.74, 18.05], [6.88, 1.84, 18.3], [6.74, 4.18, 18.54], [9.14, 2.47, 18.55], [10.21, 13.2, 18.78], [12.27, 13.26, 7.31], [9.08, 9.06, 7.61], [11.34, 10.84, 7.62], [11.36, 8.5, 7.44], [9.11, 11.4, 7.44], [10.22, 13.26, 8.41], [10.16, 7.87, 9.65], [12.42, 12.02, 9.65], [7.84, 9.22, 9.66], [10.1, 10.67, 9.67], [8.01, 6.63, 10.88], [9.06, 11.37, 11.6], [11.32, 8.53, 11.6], [11.3, 10.9, 12.01], [9.04, 9.01, 12.01], [10.21, 6.63, 12.29], [10.21, 13.27, 13.61], [11.28, 8.99, 13.91], [9.07, 10.91, 13.91], [9.02, 8.56, 14.35], [11.34, 11.36, 14.34], [12.52, 13.26, 15.06], [7.83, 7.83, 16.26], [10.19, 12.03, 16.25], [10.14, 9.21, 16.25], [12.44, 10.56, 16.24], [10.21, 6.61, 17.49], [11.42, 11.33, 18.21], [9.01, 8.46, 18.21], [9.13, 10.83, 18.38], [11.29, 9.0, 18.56], [7.74, 6.61, 18.92], [7.14, 10.06, 31.09], [3.98, 11.41, 31.09], [10.82, 12.29, 30.27], [6.22, 12.22, 30.27], [0.69, 1.21, 29.85], [8.5, 13.25, 29.85], [5.69, 11.51, 27.99], [11.52, 12.79, 27.98], [4.71, 9.29, 27.36], [0.21, 0.48, 27.36], [8.24, 11.53, 26.65], [2.45, 1.41, 26.65], [13.15, 13.07, 24.96], [5.38, 9.84, 24.93], [12.17, 10.85, 24.29], [7.62, 10.83, 24.3], [6.62, 13.04, 23.62], [9.87, 11.79, 23.72], [7.07, 10.21, 21.87], [12.74, 11.55, 21.86], [10.41, 12.42, 21.34], [5.96, 12.35, 21.23], [9.35, 1.21, 20.86], [8.17, 13.26, 20.45], [7.14, 1.22, 31.09], [3.98, 2.56, 31.09], [1.78, 3.44, 30.27], [6.22, 3.37, 30.27], [5.21, 5.63, 29.85], [8.5, 4.4, 29.85], [5.69, 2.66, 27.99], [2.48, 3.95, 27.98], [4.71, 0.45, 27.36], [4.73, 4.9, 27.36], [8.24, 2.68, 26.65], [6.97, 5.83, 26.65], [4.09, 4.21, 24.93], [5.35, 1.07, 24.97], [3.11, 2.0, 24.21], [7.6, 2.01, 24.29], [6.61, 4.22, 23.58], [9.87, 2.94, 23.62], [6.76, 1.35, 21.93], [3.63, 2.63, 21.62], [1.33, 3.43, 21.14], [5.86, 3.57, 21.17], [5.41, 5.9, 20.35], [8.18, 4.34, 20.79], [2.62, 5.64, 31.09], [8.5, 6.99, 31.09], [6.3, 7.86, 30.27], [10.74, 7.79, 30.27], [9.73, 10.06, 29.85], [3.98, 8.83, 29.85], [10.21, 7.08, 27.99], [7.0, 8.37, 27.98], [9.23, 4.87, 27.36], [9.25, 9.32, 27.36], [3.72, 7.1, 26.65], [11.49, 10.26, 26.65], [8.66, 8.62, 24.95], [9.94, 5.47, 24.92], [7.69, 6.42, 24.19], [3.16, 6.42, 24.22], [11.22, 8.62, 23.64], [5.41, 7.34, 23.54], [2.48, 5.59, 21.21], [8.5, 7.06, 21.74], [6.26, 8.01, 21.18], [10.79, 7.97, 21.23], [9.72, 10.14, 20.85], [3.98, 8.98, 20.78]], "relaxed_positions_A": [[5.49, 6.63, 7.31], [2.3, 2.43, 7.61], [4.56, 4.2, 7.62], [4.58, 1.86, 7.44], [2.32, 4.76, 7.44], [3.44, 6.63, 8.41], [3.38, 1.24, 9.65], [5.64, 5.39, 9.65], [1.06, 2.59, 9.66], [3.31, 4.04, 9.67], [5.75, 13.27, 10.88], [2.28, 4.74, 11.6], [4.54, 1.9, 11.6], [4.52, 4.26, 12.01], [2.26, 2.37, 12.01], [3.43, 0.0, 12.29], [3.43, 6.63, 13.61], [4.53, 2.36, 13.92], [2.25, 4.26, 13.9], [2.28, 1.91, 14.37], [4.51, 4.71, 14.34], [5.68, 6.62, 15.07], [1.11, 1.2, 16.27], [3.29, 5.42, 16.22], [3.41, 2.65, 16.3], [5.66, 3.99, 16.22], [7.97, 13.24, 17.63], [4.38, 4.55, 18.07], [2.27, 1.95, 18.2], [2.18, 4.25, 18.67], [4.58, 2.33, 18.75], [5.67, 13.21, 18.75], [7.75, 13.26, 7.31], [4.56, 9.06, 7.61], [6.82, 10.84, 7.62], [6.84, 8.5, 7.44], [4.59, 11.4, 7.44], [5.7, 13.26, 8.41], [5.64, 7.87, 9.65], [7.9, 12.02, 9.65], [3.32, 9.22, 9.66], [5.58, 10.67, 9.67], [3.49, 6.63, 10.88], [4.54, 11.37, 11.6], [6.8, 8.53, 11.6], [6.78, 10.9, 12.01], [4.52, 9.01, 12.01], [5.69, 6.63, 12.29], [5.69, 13.27, 13.61], [6.78, 9.0, 13.9], [4.53, 10.9, 13.91], [4.52, 8.55, 14.34], [6.81, 11.37, 14.33], [3.48, 0.0, 15.1], [3.29, 7.82, 16.21], [5.64, 12.03, 16.26], [5.67, 9.25, 16.23], [7.93, 10.61, 16.22], [5.62, 6.56, 17.63], [6.81, 11.25, 18.19], [4.47, 8.56, 18.03], [4.57, 10.84, 18.66], [6.72, 8.95, 18.58], [3.22, 6.63, 18.86], [10.01, 6.63, 7.31], [6.82, 2.43, 7.61], [9.08, 4.2, 7.62], [9.1, 1.86, 7.44], [6.85, 4.76, 7.44], [7.96, 6.63, 8.41], [7.9, 1.24, 9.65], [10.16, 5.39, 9.65], [5.58, 2.59, 9.66], [7.84, 4.04, 9.67], [10.27, 13.27, 10.88], [6.8, 4.74, 11.6], [9.06, 1.9, 11.6], [9.04, 4.26, 12.01], [6.78, 2.37, 12.01], [7.95, 0.0, 12.29], [7.95, 6.63, 13.61], [9.05, 2.36, 13.92], [6.78, 4.25, 13.91], [6.79, 1.91, 14.38], [9.03, 4.71, 14.35], [10.18, 6.62, 15.05], [5.63, 1.21, 16.31], [7.79, 5.41, 16.23], [7.89, 2.62, 16.31], [10.15, 3.97, 16.25], [12.54, 13.26, 17.53], [8.99, 4.75, 18.09], [6.84, 1.86, 18.32], [6.74, 4.18, 18.63], [9.1, 2.48, 18.61], [10.22, 13.21, 18.82], [12.27, 13.26, 7.31], [9.08, 9.06, 7.61], [11.34, 10.84, 7.62], [11.36, 8.5, 7.44], [9.11, 11.4, 7.44], [10.22, 13.26, 8.41], [10.16, 7.87, 9.65], [12.42, 12.02, 9.65], [7.84, 9.22, 9.66], [10.1, 10.67, 9.67], [8.01, 6.63, 10.88], [9.06, 11.37, 11.6], [11.32, 8.53, 11.6], [11.3, 10.9, 12.01], [9.04, 9.01, 12.01], [10.21, 6.63, 12.29], [10.21, 13.27, 13.61], [11.29, 9.0, 13.91], [9.07, 10.9, 13.91], [9.02, 8.56, 14.37], [11.33, 11.35, 14.36], [12.51, 13.26, 15.08], [7.81, 7.83, 16.27], [10.16, 12.04, 16.27], [10.15, 9.23, 16.27], [12.44, 10.59, 16.28], [10.21, 6.63, 17.53], [11.38, 11.33, 18.23], [8.99, 8.48, 18.23], [9.1, 10.84, 18.44], [11.27, 9.0, 18.63], [7.69, 6.63, 18.93], [7.14, 10.12, 31.22], [3.98, 11.47, 31.22], [10.82, 12.34, 30.4], [6.22, 12.28, 30.4], [0.69, 1.27, 29.98], [8.5, 13.31, 29.98], [5.69, 11.56, 28.12], [11.52, 12.85, 28.11], [4.71, 9.35, 27.49], [0.21, 0.53, 27.49], [8.24, 11.58, 26.78], [2.45, 1.47, 26.78], [13.17, 13.11, 25.08], [5.38, 9.88, 25.05], [12.16, 10.9, 24.42], [7.62, 10.88, 24.44], [6.62, 13.1, 23.71], [9.85, 11.84, 23.8], [7.06, 10.24, 22.0], [12.73, 11.57, 21.96], [10.4, 12.44, 21.42], [5.96, 12.4, 21.31], [9.35, 1.24, 20.95], [8.19, 13.29, 20.5], [7.14, 1.28, 31.22], [3.98, 2.62, 31.22], [1.77, 3.5, 30.4], [6.22, 3.43, 30.4], [5.21, 5.69, 29.98], [8.5, 4.46, 29.98], [5.69, 2.72, 28.12], [2.48, 4.0, 28.11], [4.71, 0.5, 27.49], [4.73, 4.96, 27.49], [8.24, 2.74, 26.78], [6.97, 5.89, 26.78], [4.08, 4.26, 25.05], [5.35, 1.1, 25.11], [3.1, 2.05, 24.35], [7.59, 2.05, 24.41], [6.59, 4.26, 23.68], [9.86, 2.98, 23.72], [6.76, 1.37, 22.03], [3.64, 2.65, 21.71], [1.32, 3.45, 21.26], [5.86, 3.62, 21.28], [5.41, 5.94, 20.42], [8.17, 4.35, 20.85], [2.61, 5.7, 31.22], [8.5, 7.05, 31.22], [6.29, 7.92, 30.4], [10.74, 7.85, 30.4], [9.73, 10.11, 29.98], [3.98, 8.88, 29.98], [10.21, 7.14, 28.12], [7.0, 8.43, 28.11], [9.23, 4.93, 27.49], [9.25, 9.38, 27.49], [3.71, 7.16, 26.78], [11.49, 10.32, 26.78], [8.66, 8.67, 25.07], [9.93, 5.51, 25.04], [7.67, 6.46, 24.33], [3.15, 6.48, 24.41], [11.2, 8.66, 23.74], [5.39, 7.36, 23.64], [2.42, 5.61, 21.2], [8.47, 7.08, 21.83], [6.22, 8.04, 21.31], [10.78, 7.98, 21.34], [9.71, 10.14, 20.93], [3.97, 9.0, 20.8]], "largest_force_eV_per_A": 0.076}, "run_times": ["structure search with the learned potential PET-MAD and D3 (200 atoms): 323 s on 16 vCPUs (AMD EPYC).", "r²SCAN+rVV10 relaxation of a slab in our DFT code, 3 runs (72 to 200 atoms): 86 to 934 s each on 16 vCPUs (AMD EPYC).", "r²SCAN+rVV10 single point of a slab in our DFT code (200 atoms): 517 s on 60 vCPUs (AMD EPYC).", "r²SCAN+rVV10 single point of a slab in our DFT code, 2 runs (72 to 128 atoms): 93 to 252 s each on 16 vCPUs (AMD EPYC)."]}